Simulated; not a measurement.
{"formula": "In2TeS2", "space_group": "I4_1md", "property": "pair of antisites", "of": {"defect": "In and Te on each other's sites", "ends_as": "another defect, in which an exchanged atom lies far from the site that it was given", "charge": 0}, "method": {"name": "r²SCAN+rVV10 supercell, relaxed in a fixed cell", "program": "dft", "known_error": "It wasn't checked against measurement; in our tests larger cells changed it by up to 0.52 eV, and may change it by more where the two atoms aren't neighbours or leave their sites."}, "notes": ["Two nearby atoms of unlike elements, from among In and Te, were exchanged in a supercell of 60 atoms that repeats every 13.1 Å, and all atoms were relaxed in the fixed cell.", "Only the neutral defect was calculated, though in a crystal with a gap a charged one may cost less.", "The values leave out spin–orbit coupling.", "The remaining notes are on the crystal's structure and ground state.", "The gap in r²SCAN+rVV10 is typically 20 to 30% too narrow, by our tests."], "values": {"energy_to_exchange_two_nearby_atoms_eV": 4.0}, "structure": {"cell": {"a": 7.53, "c": 10.926}, "sites": [["In", "8b", 0, 0.2286, 0], ["Te", "4a", 0, 0, 0.5843], ["S", "8b", 0, 0.2555, 0.2255]], "relaxed_in": "r²SCAN+rVV10", "starting_structure": "a calculated one, made by putting other elements into a structure from the Materials Project or the Crystallography Open Database and relaxing it with the learned potential PET-OMat"}, "ground_state": {"method": "r²SCAN+rVV10", "program": "dft", "energy_above_hull_meV_per_atom": 35, "magnetic_order": "none"}, "notes_on_the_results": {"notes": ["The cheapest pair that stays exchanged is In–Te (4.38 Å), whose exchange takes 4.00 eV.", "The exchanged Te ends 1.3 Å and the exchanged In ends 2.1 Å from the site that it was given, so the energy is that of what the swap turns into, and not of a plain pair of antisites. The distances that shorten by 0.4 Å or more, to under 3.6 Å, are 1 In–In from 4.09 to 3.05 Å, 2 In–S from 4.37 to 2.87 Å, 1 In–Te from 4.65 to 3.32 Å and 1 In–Te from 3.82 to 3.34 Å. In all, 2 Te, 2 In and 1 S move by 0.7 to 2.1 Å.", "The crystal's gap in r²SCAN+rVV10 is 2.01 eV, and the swap leaves 2.0 electrons in it, about 0.5 eV above the valence band. Its empty levels lie down to about 0.2 eV under the conduction band, and further filled levels lie up to about 0.1 eV above the valence band.", "A learned potential (PET-OMat) gave DFT its first guesses. It also pushed the atoms around this pair to look for other minima, and the lowest that it reached in that way led DFT to a higher form. Also relaxed: In–Te (4.38 Å) from a pushed guess, 0.04 eV higher; In–Te (4.86 Å), 0.79 eV higher. In–Te (2.73 Å) doesn't count, since on relaxing one of the two atoms goes back to its own site. But the exchange of In–Te (2.73 Å) then leaves another defect, with an atom of In 3.9 Å from the nearest In site. That takes only about 2.0 eV, on the relaxation's k-points and with no further check, so the crystal may disorder more easily than its swap suggests."]}, "run_times": {"this_property": ["The learned potential PET-OMat, relaxations of a supercell with an antisite pair, 2 runs (60 atoms): 39 s (1 defect position) and 78 s (2 defect positions) on 16 vCPUs.", "r²SCAN+rVV10 relaxation in a fixed cell, 6 runs (60 atoms, 8 k-points): from 57 s (6 steps) to 4.0 min (29 steps) on 16 vCPUs (AMD EPYC), summing to 12 min.", "r²SCAN+rVV10 single point, 12 runs (60 atoms, 8 k-points): from 27 s to 79 s (spin-polarised) on 16 vCPUs (AMD EPYC), summing to 12 min.", "r²SCAN+rVV10 single point, 2 runs (10 atoms, 48 k-points): 15 to 16 s each on 4 vCPUs (AMD EPYC).", "Together these used 6.9 vCPU-hours.", "Its runs, timed or not, include those on the perfect crystal."]}}